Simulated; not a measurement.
{"material": "amorphous SiO₂/largely crystalline HfO₂ with an oxide layer of 50% Al and 50% Na", "family": "dipole layers between amorphous silica and largely crystalline hafnia", "design": {"dopant": "Na", "codopant": "Al", "share": 50}, "added_cations_1e14_per_cm2": {"Al": 3.63, "Na": 3.63}, "method": "Learned potentials made this structure. NEP89 quenched the two films, and PET-MAD relaxed them, and then, with every mass set to 25 u, melted the middle of the stack at 5000 K, held it at 3200 K for 4.5 ps, cooled it to 1400 K in 9 ps and then to 100 K, and relaxed it. r²SCAN at 500 eV (PAW, Γ point, dipole correction) then relaxed it for up to 12 steps, towards 0.12 eV/Å. Atoms tagged 0 stayed where the potentials put them, and those tagged 2 moved as one body. The undoped stacks' and crystalline oxides' values were calculated beforehand in the DFT code, with the same PAW files. A threshold shift is the vacuum step of a blank, which is the same stack with a layer of HfO₂, less this stack's.", "check_against_measurements": "This method missed its check: for six elements, differences between mean shifts were 0.32 V off, where 0.25 was allowed and predicting no change gives 0.44. That supports a large change's direction, and not its size. The other quantities are unchecked. Measured with Al alone, in other stacks: +40 mV for each 10¹⁴/cm² (Suarez-Segovia et al., IEEE Electron Device Letters), and +0.12 V for 0.56 nm of its oxide (Zheng et al., IEEE Transactions on Electron Devices, 2022). No measured shift was compared for Na.", "limits": "There is no silicon channel, gate metal or fixed charge, and the layer was put at the interface by hand. The potentials have no explicit long-range electrostatics. PET-MAD's energies favour large dipoles more than r²SCAN's do, so it probably exaggerates differences between layers. The slab's free faces can set its gap. The melt's height is fixed by an assumed volume for each oxide, which the added thickness mostly repeats.", "note": "This is one small glass. Its step scatters from glass to glass by 0.6 to 1.2 V, depending on the layer, so only the mean of many is a prediction. A state's shares are as the DFT code divides it among the atoms, and another division would give other shares.", "zero_of_the_shifts": "The blank only adds HfO₂ to HfO₂, which should shift nothing, yet its vacuum step lies 0.26 ± 0.05 V from that of the stack with no layer, for an unknown cause. So the zero of these shifts is unsure by about that much, and those from the blank were mostly more negative than the measured ones.", "threshold_shift_of_all_cells_V": {"mean": -0.811, "standard_error": 0.077, "cells": 125, "mean_from_the_stack_with_no_layer": -0.545}, "r2SCAN": {"vacuum_step_hafnia_less_silica_eV": 0.035, "slab_gap_eV": 3.912, "highest_filled_state_shares": {"O": 0.95, "Si": 0.0, "Hf": 0.05, "Na": 0.0, "Al": 0.0}, "lowest_empty_state_shares": {"O": 0.6, "Si": 0.38, "Hf": 0.0, "Na": 0.01, "Al": 0.0}, "threshold_shift_V": -1.001, "largest_force_left_eV_per_angstrom": 0.093, "dopants": {"Al": {"effective_coordination_number": 4.38, "oxygen_bond_angstrom": 1.806, "share_of_its_oxygens_on_Si": 0.38, "share_of_its_oxygens_on_Hf": 0.62}, "Na": {"effective_coordination_number": 4.7, "oxygen_bond_angstrom": 2.397, "share_of_its_oxygens_on_Si": 0.53, "share_of_its_oxygens_on_Hf": 0.68}}, "Si_O_Si_bridges": 41, "oxygens_on_one_Si": 14, "O_O_bonds": 0}, "HSE06_on_that_structure": {"vacuum_step_hafnia_less_silica_eV": -0.021, "slab_gap_eV": 4.873}, "structure_from_the_learned_potentials": {"cell_angstrom": [10.5, 10.5, 28.0], "elements": "O Si Si Si O O O Si O O O O O O O Si O O Si Si O O Si O O Si O O Si O Si O Si O Si O O O Si O O O O O Si Si O O O Si O O O O Si O O Si O O O O O Si O Si O Si Si Si O O O O Hf O O O Hf Hf O Hf O Hf Hf O O Hf O O O O Hf O O O O Hf Hf O O O Hf O O Hf O O O O Hf O Hf Hf O O Hf Hf Hf O O O O O O O O O Hf O O Hf Hf Hf Hf O O O O Hf O O O O Na O Na O Al O O O Al Al Na Al O Na O O", "tags": "0001010110010101001110110111000101111000000100001001010101111010110001011212121111122222121211121222222211212221121212112122121111212212112221111111111111111111", "positions_angstrom": [[7.743, 0.365, 5.508], [9.655, 6.299, 8.127], [7.18, 1.645, 6.384], [4.442, 4.783, 12.745], [1.966, 5.513, 5.71], [2.761, 4.131, 9.57], [10.245, 7.582, 7.342], [2.16, 9.064, 10.224], [5.591, 0.276, 12.308], [6.762, 8.245, 5.314], [7.498, 1.3, 7.962], [1.286, 2.564, 10.921], [8.402, 5.485, 7.477], [6.068, 7.135, 14.414], [0.429, 5.288, 8.049], [2.778, 9.824, 15.352], [3.124, 0.401, 6.735], [3.268, 7.054, 7.473], [0.114, 6.68, 10.872], [1.974, 4.053, 10.952], [4.476, 4.645, 14.343], [9.973, 4.476, 5.757], [4.674, 7.452, 11.032], [1.584, 0.347, 15.157], [5.882, 6.712, 7.301], [0.731, 4.628, 15.401], [6.055, 8.319, 11.455], [7.1, 10.208, 10.069], [1.796, 0.036, 7.605], [5.55, 1.588, 6.184], [4.544, 6.226, 8.059], [1.685, 0.005, 10.856], [3.195, 3.532, 8.151], [9.448, 6.597, 9.707], [9.063, 1.019, 12.168], [2.699, 8.18, 15.406], [9.746, 0.988, 10.639], [1.057, 1.199, 8.499], [6.973, 10.341, 8.51], [4.412, 6.795, 5.175], [4.245, 4.676, 7.677], [9.366, 8.758, 5.323], [4.045, 2.17, 8.26], [3.047, 4.056, 12.166], [7.913, 9.271, 5.903], [8.308, 4.665, 6.079], [7.144, 5.593, 5.276], [2.264, 9.379, 8.65], [10.286, 1.147, 13.224], [2.872, 6.86, 5.895], [5.365, 10.351, 8.152], [4.793, 6.645, 9.621], [7.734, 9.245, 7.552], [3.561, 8.622, 10.889], [6.051, 6.814, 5.69], [9.863, 7.056, 12.235], [7.751, 3.126, 6.053], [6.705, 9.854, 11.582], [3.828, 9.877, 14.017], [6.19, 10.11, 14.838], [8.025, 2.227, 12.354], [1.903, 3.441, 7.139], [4.366, 6.366, 12.185], [0.908, 4.65, 6.616], [0.889, 5.252, 11.047], [5.153, 0.412, 13.88], [0.64, 10.018, 6.634], [0.274, 8.526, 6.142], [4.538, 0.976, 7.302], [0.777, 1.207, 10.156], [1.712, 7.989, 5.505], [1.126, 7.861, 10.461], [8.465, 9.094, 17.463], [2.054, 5.56, 21.004], [2.283, 3.66, 17.619], [10.027, 2.064, 20.798], [8.239, 5.09, 13.186], [2.054, 9.06, 21.007], [7.21, 5.703, 15.115], [5.052, 5.525, 18.28], [5.938, 3.91, 19.188], [2.188, 7.332, 17.435], [6.185, 8.885, 17.034], [3.52, 9.059, 22.404], [6.184, 0.316, 21.302], [7.3, 2.067, 21.005], [4.772, 5.565, 20.82], [6.184, 7.314, 21.303], [0.796, 5.629, 14.164], [4.815, 0.313, 22.777], [0.57, 2.117, 17.174], [7.63, 3.816, 22.821], [10.085, 8.882, 18.643], [6.782, 6.08, 17.052], [0.812, 7.186, 19.124], [7.297, 9.066, 21.008], [5.952, 1.8, 16.614], [3.52, 2.058, 22.404], [8.777, 2.064, 22.385], [10.069, 7.314, 22.752], [7.629, 0.317, 22.82], [10.025, 5.563, 20.797], [3.519, 5.559, 22.402], [4.772, 9.064, 20.821], [2.018, 3.655, 15.609], [9.777, 2.143, 18.714], [2.372, 7.308, 22.821], [0.315, 0.243, 19.172], [2.372, 3.809, 22.82], [4.815, 7.31, 22.778], [0.94, 0.309, 21.285], [2.873, 8.719, 18.656], [4.761, 9.024, 18.613], [0.94, 3.809, 21.283], [3.013, 5.473, 18.292], [2.372, 0.309, 22.825], [9.976, 5.451, 18.694], [8.777, 5.563, 22.385], [4.962, 8.353, 15.46], [0.69, 5.45, 16.883], [10.07, 3.811, 22.753], [8.154, 1.202, 18.233], [10.068, 0.314, 22.753], [4.815, 3.813, 22.779], [5.99, 7.391, 19.136], [4.773, 2.066, 20.822], [5.681, 0.282, 19.036], [8.884, 6.739, 15.027], [7.315, 0.259, 16.718], [8.897, 0.615, 15.579], [2.055, 2.058, 21.007], [10.463, 1.678, 15.223], [0.939, 7.31, 21.283], [8.776, 9.064, 22.385], [5.206, 2.203, 18.434], [7.299, 5.564, 21.006], [0.722, 8.704, 17.039], [9.962, 3.634, 15.143], [7.63, 7.314, 22.819], [6.184, 3.815, 21.303], [10.025, 9.064, 20.798], [8.78, 7.054, 18.738], [0.877, 3.832, 19.163], [6.833, 3.692, 14.777], [2.027, 0.333, 17.827], [3.846, 10.07, 16.574], [9.758, 8.838, 15.305], [4.32, 7.232, 17.086], [7.249, 3.623, 12.995], [5.799, 4.137, 12.137], [8.154, 10.087, 12.319], [8.847, 3.92, 18.451], [7.368, 7.639, 17.852], [5.17, 3.224, 15.334], [2.41, 1.479, 12.867], [9.698, 6.013, 13.628], [4.657, 1.881, 14.227], [7.588, 6.96, 12.126], [4.604, 3.933, 16.963], [3.259, 2.115, 18.321]]}, "structure_after_r2SCAN": {"cell_angstrom": [10.5, 10.5, 28.0], "elements": "O Si Si Si O O O Si O O O O O O O Si O O Si Si O O Si O O Si O O Si O Si O Si O Si O O O Si O O O O O Si Si O O O Si O O O O Si O O Si O O O O O Si O Si O Si Si Si O O O O Hf O O O Hf Hf O Hf O Hf Hf O O Hf O O O O Hf O O O O Hf Hf O O O Hf O O Hf O O O O Hf O Hf Hf O O Hf Hf Hf O O O O O O O O O Hf O O Hf Hf Hf Hf O O O O Hf O O O O Na O Na O Al O O O Al Al Na Al O Na O O", "tags": "0001010110010101001110110111000101111000000100001001010101111010110001011212121111122222121211121222222211212221121212112122121111212212112221111111111111111111", "positions_angstrom": [[7.743, 0.365, 5.508], [9.655, 6.299, 8.127], [7.18, 1.645, 6.384], [4.3, 4.574, 12.626], [1.966, 5.513, 5.71], [2.731, 4.075, 9.578], [10.245, 7.582, 7.342], [2.125, 9.07, 10.237], [5.47, -0.057, 12.188], [6.762, 8.245, 5.314], [7.498, 1.3, 7.962], [1.021, 2.603, 10.834], [8.402, 5.485, 7.477], [5.788, 6.808, 14.196], [0.429, 5.288, 8.049], [2.444, 9.36, 15.073], [3.124, 0.401, 6.735], [3.268, 7.054, 7.473], [0.039, 6.709, 10.896], [1.834, 4.019, 10.9], [4.47, 4.381, 14.217], [9.973, 4.476, 5.757], [4.598, 7.304, 11.037], [1.217, -0.152, 14.936], [5.882, 6.712, 7.301], [0.307, 4.095, 15.136], [6.059, 8.016, 11.42], [7.048, 10.001, 10.034], [1.796, 0.036, 7.605], [5.55, 1.588, 6.184], [4.544, 6.226, 8.059], [1.732, 0.042, 10.845], [3.195, 3.532, 8.151], [9.388, 6.592, 9.688], [8.939, 0.791, 11.956], [2.382, 7.716, 15.117], [9.703, 0.739, 10.472], [1.057, 1.199, 8.499], [6.973, 10.341, 8.51], [4.412, 6.795, 5.175], [4.245, 4.676, 7.677], [9.366, 8.758, 5.323], [4.045, 2.17, 8.26], [2.844, 3.912, 12.162], [7.913, 9.271, 5.903], [8.308, 4.665, 6.079], [7.144, 5.593, 5.276], [2.264, 9.379, 8.65], [10.121, 1.013, 13.024], [2.872, 6.86, 5.895], [5.365, 10.351, 8.152], [4.827, 6.53, 9.618], [7.734, 9.245, 7.552], [3.503, 8.477, 10.839], [6.051, 6.814, 5.69], [9.653, 6.906, 12.203], [7.751, 3.126, 6.053], [6.666, 9.565, 11.543], [3.522, 9.471, 13.76], [5.844, 9.685, 14.673], [7.834, 1.952, 11.962], [1.903, 3.441, 7.139], [4.184, 6.161, 12.089], [0.908, 4.65, 6.616], [0.873, 5.313, 10.952], [4.842, -0.001, 13.696], [0.64, 10.018, 6.634], [0.274, 8.526, 6.142], [4.538, 0.976, 7.302], [0.731, 1.157, 10.136], [1.712, 7.989, 5.505], [0.978, 7.968, 10.526], [8.127, 8.53, 17.214], [1.707, 4.982, 20.755], [1.934, 3.121, 17.315], [9.68, 1.487, 20.549], [7.934, 4.774, 12.834], [1.708, 8.483, 20.758], [6.807, 5.266, 14.819], [4.699, 4.979, 18.026], [5.569, 3.354, 18.934], [1.85, 6.808, 17.172], [5.842, 8.364, 16.83], [3.173, 8.481, 22.156], [5.838, -0.262, 21.054], [6.953, 1.489, 20.756], [4.425, 4.987, 20.571], [5.838, 6.736, 21.054], [0.364, 5.075, 13.882], [4.468, -0.265, 22.528], [0.282, 1.598, 16.957], [7.283, 3.238, 22.572], [9.749, 8.314, 18.384], [6.405, 5.541, 16.768], [0.482, 6.625, 18.863], [6.95, 8.488, 20.759], [5.714, 1.346, 16.403], [3.173, 1.481, 22.156], [8.43, 1.486, 22.136], [9.722, 6.737, 22.503], [7.282, -0.261, 22.571], [9.678, 4.986, 20.548], [3.172, 4.981, 22.153], [4.425, 8.487, 20.572], [1.604, 3.087, 15.246], [9.468, 1.582, 18.491], [2.025, 6.731, 22.572], [-0.005, -0.332, 18.917], [2.025, 3.232, 22.571], [4.468, 6.733, 22.529], [0.593, -0.268, 21.036], [2.516, 8.2, 18.389], [4.413, 8.459, 18.399], [0.593, 3.231, 21.034], [2.67, 4.93, 18.012], [2.025, -0.269, 22.576], [9.646, 4.883, 18.446], [8.43, 4.985, 22.136], [4.617, 7.905, 15.249], [0.373, 4.891, 16.617], [9.723, 3.233, 22.504], [7.863, 0.62, 18.022], [9.72, -0.264, 22.504], [4.468, 3.235, 22.53], [5.657, 6.814, 18.886], [4.426, 1.488, 20.573], [5.338, -0.268, 18.776], [8.518, 6.246, 14.884], [7.006, -0.291, 16.51], [8.568, 0.063, 15.326], [1.708, 1.48, 20.758], [10.106, 1.189, 15.054], [0.592, 6.732, 21.034], [8.429, 8.486, 22.136], [4.842, 1.651, 18.203], [6.952, 4.987, 20.757], [0.356, 8.132, 16.767], [9.522, 3.119, 15.005], [7.283, 6.736, 22.57], [5.838, 3.237, 21.054], [9.678, 8.486, 20.549], [8.441, 6.478, 18.464], [0.569, 3.288, 18.909], [6.641, 3.187, 14.481], [1.704, -0.205, 17.584], [3.497, 9.607, 16.312], [9.414, 8.356, 15.024], [3.968, 6.735, 16.851], [7.013, 3.256, 12.716], [5.564, 3.879, 11.886], [8.11, 9.85, 12.244], [8.529, 3.348, 18.224], [7.027, 7.074, 17.59], [5.037, 2.709, 15.18], [2.178, 1.876, 13.223], [9.319, 5.698, 13.424], [4.352, 1.484, 14.047], [7.417, 6.055, 11.022], [4.249, 3.392, 16.692], [2.902, 1.602, 18.069]]}, "run_times": ["melt and quench of 2 cells with the learned potential PET-MAD, 64 runs (160 atoms): 2,497 to 6,176 s each on 4 vCPUs (AMD EPYC, Intel Xeon).", "r²SCAN relaxation, 125 runs (160 atoms): 102 to 936 s each on 16 vCPUs (AMD EPYC, Intel Xeon).", "HSE06 single point, 4 runs (160 atoms): 386 to 855 s each on 16 vCPUs (AMD EPYC, Intel Xeon)."]}